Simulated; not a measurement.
{"formula": "Al4Sb3As", "space_group": "P-43m", "property": "a dopant's or impurity's charge states, levels and formation energy", "of": {"defect": "Pt on Al's site"}, "series": ["Guests on Al's site in Al4Sb3As (P-43m)", "Pt on Al's site in different crystals"], "results": {"r²SCAN+rVV10": {"method": {"name": "r²SCAN+rVV10 supercell at one k-point, searched from several starting structures in PBEsol, corrected for its size, and set against HSE06's band edges, with the energies of the states that are stable or nearly so from a larger supercell of 96 atoms at four k-points", "program": "VASP 6.6.1 for the supercells and the alignment of the band edges, and our DFT code for the host's permittivities, gap in HSE06 and competing phases, with our own scripts for the search, the relaxations and the size correction", "known_error": "As it's run here, against 33 measured levels of 4d and 5d metals on a site (21 in Si or Ge), this method was 0.18 eV off on average, or 14% of the gap (35% at worst), and mostly too high, where guessing mid-gap is 26% off. Any that it didn't find in the gap (5) count as at its edge. That passed our mark. The tests of the method as it's run here weren't blind: the calculation, and our rules for which values count, were refined after results on those cases had been seen, though nothing was fitted to them. Formation energies were checked only for 8 interstitial 3d metals in Si, and were 0.43 eV (16%) from measured ones on average, and mostly too low.", "formation_energies": "They are VASP's, all raised by 0.10 eV, which is our DFT code's difference from it on single points at a charge of 0, each with its own elements. That is because VASP's PAW files here are lighter."}, "values": {"host_band_gap_in_HSE06_eV": 1.42, "stable_charges": [1, 0, -1], "transition_levels": [{"charges": "+1/0", "above_valence_band_eV": 0.46, "below_conduction_band_eV": 0.96}, {"charges": "0/-1", "above_valence_band_eV": 0.82, "below_conduction_band_eV": 0.6}], "formation_energy_with_fermi_level_at_valence_band_top_eV": {"+2": 3.13, "+1": 2.66, "0": 3.12, "-1": 3.95, "-2": 5.44, "-3": 7.33}, "formation_energy_with_fermi_level_in_mid_gap_eV": 3.12, "growth_for_these_energies": {"favours_the_defect": "most", "chemical_potentials_from_elements_at_0_K_eV": {"Pt": -1.91, "Al": -0.48}, "in_equilibrium_with": ["the phases into which the crystal would decompose, in its place", "elemental Sb", "solid AlSb from the Materials Project", "solid Pt₂Al₃ from the Materials Project"]}, "unpaired_electrons": {"+1": null, "0": 1, "-1": null}, "capture_of_a_carrier": {"check_of_the_relaxation_energy": {"method": "r²SCAN+rVV10 in VASP, on its own structures, corrected for each cell's size", "in_the_first_supercell_at_one_k_point_eV": 0.12, "in_96_atoms_with_four_k_points_eV": 0.07}, "charge_before": -1, "captures": "hole", "zero_phonon_line_eV": 0.83, "relaxation_energy_eV": 0.12, "mean_phonon_energy_meV": 24, "huang_rhys_factor": 5.1, "classical_barrier_to_nonradiative_capture_eV": 1.0, "emission_peak_if_radiative_eV": 0.7, "emission_width_at_300_K_eV": 0.19}}, "bader_charges": {"method": "Bader's partition of r²SCAN+rVV10's density in our DFT code, on VASP's structures and spins, in units of e. They are usually much smaller than formal charges.", "by_the_cell's_charge": {"+1": {"guest": -0.61, "atom_that_it_replaces": 1.91, "nearest_neighbours": [{"element": "Sb", "count": 3, "mean_charge": -1.01, "in_the_perfect_crystal": -1.87}, {"element": "As", "count": 1, "mean_charge": -1.49, "in_the_perfect_crystal": -2.03}]}, "0": {"guest": -0.6, "atom_that_it_replaces": 1.91, "nearest_neighbours": [{"element": "Sb", "count": 3, "mean_charge": -1.15, "in_the_perfect_crystal": -1.87}, {"element": "As", "count": 1, "mean_charge": -1.56, "in_the_perfect_crystal": -2.03}]}, "−1": {"guest": -0.63, "atom_that_it_replaces": 1.91, "nearest_neighbours": [{"element": "Sb", "count": 3, "mean_charge": -1.28, "in_the_perfect_crystal": -1.87}, {"element": "As", "count": 1, "mean_charge": -1.64, "in_the_perfect_crystal": -2.03}]}}}, "second_code": {"method": "Our DFT code repeated the stable states in r²SCAN+rVV10 as single points on VASP's structures and spins, with its own PAW files and its own energies of the elements. It then searched each for a lower electronic state, with the spin free and the atoms held. The structures, the band edges, any change in a larger supercell and any hydrogen-like estimate are taken from the first calculation, so those aren't checked.", "levels_above_valence_band": {"(+1/0)": {"VASP_eV": 0.46, "dft_eV": 0.46, "difference_as_percent_of_the_gap": 0.1}, "(0/−1)": {"VASP_eV": 0.82, "dft_eV": 0.82, "difference_as_percent_of_the_gap": 0.0}}, "formation_energy_from_the_elements_in_mid_gap": {"VASP_eV": 1.59, "dft_eV": 1.69, "difference_as_percent": 6.0}, "search_by_charge": {"+1": "It found no state more than 0.05 eV lower.", "0": "It found no state more than 0.05 eV lower.", "−1": "It found no state more than 0.05 eV lower."}}, "g0w0": {"method": "Our DFT code ran G₀W₀ from r²SCAN, without spin–orbit coupling, on the host's own cell, with a k-mesh of 4×4×4, and on the defect's closed shells, with the supercell's 48 sites and one k-point. A closed shell's quasiparticle gives the level with the atoms held, and our own code corrects that for the cell's size, taking its charge as a point. VASP's energy of the relaxation that follows is added where an electron leaves, and subtracted where one arrives. A level that takes several electrons at once is the mean of its steps. These levels weren't converged in the cell's size or checked against measurements, and a d or f level can depend strongly on the functional from which G₀W₀ starts.", "host's_gap_eV": 1.66, "levels": {"(+1/0)": {"r²SCAN+rVV10's_level_as_percent_of_HSE06's_gap": 32, "G₀W₀'s_level_above_its_valence_band_eV": 0.47, "as_percent_of_its_gap": 28, "steps": [{"from_charge": 1, "to_charge": 0, "G₀W₀'s_level_with_the_atoms_held_eV": 0.38, "r²SCAN+rVV10's_relaxation_energy_eV": 0.12, "change_in_a_larger_supercell_eV": 0.2}]}}}}, "HSE06": {"method": {"name": "HSE06 supercell at one k-point, with the atoms relaxed from where r²SCAN+rVV10 left them after a search in PBEsol, and corrected for its size, with r²SCAN+rVV10's changes of energy in a larger supercell of 96 atoms at four k-points", "program": "Our DFT code, after the semilocal runs in VASP 6.6.1, with our own scripts for the search, the relaxations and the size correction", "known_error": "As it's run here, against 33 measured levels of 4d and 5d metals on a site (21 in Si or Ge), this method was 0.12 eV off on average, or 10% of the gap (32% at worst), and mostly too high, where guessing mid-gap is 26% off. Any that it didn't find in the gap (6) count as at its edge. That passed our mark. The tests of the method as it's run here weren't blind: the calculation, and our rules for which values count, were refined after results on those cases had been seen, though nothing was fitted to them."}, "values": {"host_band_gap_eV": 1.42, "stable_charges": [1, 0, -1, -2], "transition_levels": [{"charges": "+1/0", "above_valence_band_eV": 0.35, "below_conduction_band_eV": 1.07}, {"charges": "0/-1", "above_valence_band_eV": 0.74, "below_conduction_band_eV": 0.69}, {"charges": "-1/-2", "above_valence_band_eV": 1.4, "below_conduction_band_eV": 0.02}], "capture_of_a_carrier": {"check_of_the_relaxation_energy": {"method": "r²SCAN+rVV10 in VASP, on its own structures, corrected for each cell's size", "in_the_first_supercell_at_one_k_point_eV": 0.12, "in_96_atoms_with_four_k_points_eV": 0.07}, "charge_before": -1, "captures": "hole", "zero_phonon_line_eV": 0.74, "relaxation_energy_eV": 0.15, "mean_phonon_energy_meV": 24, "huang_rhys_factor": 6.2, "classical_barrier_to_nonradiative_capture_eV": 0.59, "emission_peak_if_radiative_eV": 0.59, "emission_width_at_300_K_eV": 0.21}}}, "DD-RSH-CAM": {"method": {"name": "DD-RSH-CAM supercell at one k-point, with the atoms relaxed from where r²SCAN+rVV10 left them after a search in PBEsol, and corrected for its size, with r²SCAN+rVV10's changes of energy in a larger supercell of 96 atoms at four k-points", "program": "Our DFT code, after the semilocal runs in VASP 6.6.1, with our own scripts for the search, the relaxations and the size correction", "known_error": "As it's run here, against 31 measured levels of 4d and 5d metals on a site (21 in Si or Ge), this method was 0.17 eV off on average, or 13% of the gap (32% at worst), and mostly too high, where guessing mid-gap is 25% off. Any that it didn't find in the gap (6) count as at its edge. That passed our mark. It gave no value for 2 more. The tests of the method as it's run here weren't blind: the calculation, and our rules for which values count, were refined after results on those cases had been seen, though nothing was fitted to them."}, "values": {"host_band_gap_eV": 1.47, "stable_charges": [1, 0, -1, -2], "transition_levels": [{"charges": "+1/0", "above_valence_band_eV": 0.38, "below_conduction_band_eV": 1.09}, {"charges": "0/-1", "above_valence_band_eV": 0.76, "below_conduction_band_eV": 0.72}, {"charges": "-1/-2", "above_valence_band_eV": 1.42, "below_conduction_band_eV": 0.05}], "capture_of_a_carrier": {"check_of_the_relaxation_energy": {"method": "r²SCAN+rVV10 in VASP, on its own structures, corrected for each cell's size", "in_the_first_supercell_at_one_k_point_eV": 0.12, "in_96_atoms_with_four_k_points_eV": 0.07}, "charge_before": -1, "captures": "hole", "zero_phonon_line_eV": 0.76, "relaxation_energy_eV": 0.15, "mean_phonon_energy_meV": 24, "huang_rhys_factor": 6.3, "classical_barrier_to_nonradiative_capture_eV": 0.6, "emission_peak_if_radiative_eV": 0.6, "emission_width_at_300_K_eV": 0.22}}}}, "agreement": "The functionals r²SCAN+rVV10, HSE06 and DD-RSH-CAM agree that this defect can turn positive (a donor level) or negative (an acceptor level), but not on its charges: in r²SCAN+rVV10 it is stable at a charge of +1, 0 and −1; in HSE06 and DD-RSH-CAM at +1, 0, −1 and −2. A level counts here however deep it is, and needn't dope the crystal. Of the levels that can be compared, (+1/0) differs most: r²SCAN+rVV10, HSE06 and DD-RSH-CAM put it 32%, 25% and 26% of the way up their gaps, and differ by 7% of the gap. These results aren't independent: the hybrids start from r²SCAN+rVV10's structures and spins, or from each other's, and try no other charge, and r²SCAN+rVV10 takes HSE06's band edges.", "formation_energy_from_the_elements_in_mid_gap": {"about": "The guest comes from its element at 0 K, and any atom that it replaces returns to its own, so no compound limits their chemical potentials. The Fermi level is in the middle of HSE06's gap, and each method has its own lowest charge there. The elements have r²SCAN's structures and magnetic orders in each method, but for weak moments and moves worth under 0.05 eV, and any change that r²SCAN found in a larger supercell is added in each. Unless it's noted otherwise, the r²SCAN and rev-vdW-DF2 values are VASP's, shifted by our DFT code's difference from it on single points in r²SCAN. The HSE06 value comes from the same code and supercells as its levels, with no dispersion forces. The rev-vdW-DF2 value comes from single points in VASP on r²SCAN's structures and spins, at each charge within 0.5 eV of the lowest in r²SCAN. HSE06's and rev-vdW-DF2's formation energies haven't been checked against measurements. HSE06's value rests on elemental Pt, and a hybrid is poorly suited to a metal with partly filled d bands.", "r²SCAN+rVV10": {"program": "VASP, shifted towards our DFT code", "charge": 0, "energy_eV": 1.69}, "HSE06": {"program": "our DFT code", "charge": 0, "energy_eV": 1.47, "by_charge_with_fermi_level_at_valence_band_top_eV": {"+1": 1.12, "0": 1.47, "−1": 2.21, "−2": 3.61}}, "rev-vdW-DF2": {"program": "VASP, shifted towards our DFT code", "charge": 0, "energy_eV": 1.58}, "agreement": {"on_the_sign": "they agree", "spread_eV": 0.22, "spread_as_percent_of_the_mean_size": 14}}, "explaining_quantities": {"about": "These are for the first supercell, and the charges that came out stable, except those whose energy is only an estimate. Each functional relaxes from the last one's structure, and stops once it's predicted to gain under 8 meV more (16 in r²SCAN, after its first step), so distances may be a few hundredths of an Å off its own minimum, or still the last one's. One k-point can split bonds that should be equal, by as much as 6% for a soft centre in a narrow gap, and so a splitting of that size doesn't show a real distortion. A guest's move off its site may be false too. Orbitals are Kohn–Sham ones at the supercell's one k-point, which misses the band edges, and count from that functional's own valence-band top with no correction for the cell's charge, so they aren't transition levels. The nearest atoms needn't all be bonded.", "host_band_edges_on_r²SCAN+rVV10's_structure_with_the_mean_potentials_aligned": {"r²SCAN+rVV10": {"valence_band_top_eV": 0.0, "conduction_band_bottom_eV": 1.13}, "HSE06": {"valence_band_top_eV": -0.26, "conduction_band_bottom_eV": 1.17}}, "host_static_permittivity_in_r²SCAN_principal_values": [11.3, 11.3, 11.3], "r²SCAN+rVV10": {"moments_and_shares": "within VASP's atomic spheres", "nearest_atoms_of_the_replaced_atom_Å": {"As": [2.51], "Sb": [2.65, 2.65, 2.65]}, "by_charge": {"+1": {"is_settled": false, "no_atom_moved_in_this_functional": true, "nearest_atoms_Å": {"As": [2.42], "Sb": [2.59, 2.6, 2.62]}, "guest_off_its_site_Å": 0.25, "largest_move_of_a_host_atom_Å": 0.21, "the_cell's_moment_μB": 0, "highest_filled_orbital": {"eV": -0.22, "percent_on_the_guest": 25}, "lowest_empty_orbital": {"eV": 0.17, "percent_on_the_guest": 40}}, "0": {"nearest_atoms_Å": {"As": [2.44], "Sb": [2.58, 2.63, 2.65]}, "guest_off_its_site_Å": 0.23, "largest_move_of_a_host_atom_Å": 0.22, "the_cell's_moment_μB": 1, "moment_on_the_guest_μB": 0.27, "highest_filled_orbital": {"eV": 0.07, "percent_on_the_guest": 39}, "lowest_empty_orbital": {"eV": 0.51, "percent_on_the_guest": 46}}, "-1": {"is_settled": false, "nearest_atoms_Å": {"As": [2.45], "Sb": [2.61, 2.63, 2.64]}, "guest_off_its_site_Å": 0.19, "largest_move_of_a_host_atom_Å": 0.14, "the_cell's_moment_μB": 2, "moment_on_the_guest_μB": 0.56, "highest_filled_orbital": {"eV": 0.36, "percent_on_the_guest": 41}, "lowest_empty_orbital": {"eV": 0.83, "percent_on_the_guest": 51}}}}, "HSE06": {"moments_and_shares": "Hirshfeld's and Voronoi's, in our DFT code", "nearest_atoms_of_the_replaced_atom_Å": {"As": [2.51], "Sb": [2.65, 2.65, 2.65]}, "by_charge": {"+1": {"nearest_atoms_Å": {"As": [2.44], "Sb": [2.6, 2.61, 2.64]}, "guest_off_its_site_Å": 0.26, "largest_move_of_a_host_atom_Å": 0.21, "the_cell's_moment_μB": 0, "highest_filled_orbital": {"eV": -0.28, "percent_on_the_guest": 12}, "lowest_empty_orbital": {"eV": 0.52, "percent_on_the_guest": 25}}, "0": {"no_atom_moved_in_this_functional": true, "nearest_atoms_Å": {"As": [2.45], "Sb": [2.58, 2.63, 2.64]}, "guest_off_its_site_Å": 0.23, "largest_move_of_a_host_atom_Å": 0.22, "the_cell's_moment_μB": 1, "moment_on_the_guest_μB": 0.32, "highest_filled_orbital": {"eV": 0.03, "percent_on_the_guest": 21}, "lowest_empty_orbital": {"eV": 0.84, "percent_on_the_guest": 28}}, "-1": {"no_atom_moved_in_this_functional": true, "nearest_atoms_Å": {"As": [2.46], "Sb": [2.61, 2.62, 2.63]}, "guest_off_its_site_Å": 0.19, "largest_move_of_a_host_atom_Å": 0.14, "the_cell's_moment_μB": 2, "moment_on_the_guest_μB": 0.68, "highest_filled_orbital": {"eV": 0.33, "percent_on_the_guest": 23}, "lowest_empty_orbital": {"eV": 1.2, "percent_on_the_guest": 31}}, "-2": {"no_atom_moved_in_this_functional": true, "nearest_atoms_Å": {"As": [2.45], "Sb": [2.6, 2.61, 2.61]}, "guest_off_its_site_Å": 0.14, "largest_move_of_a_host_atom_Å": 0.16, "the_cell's_moment_μB": 1, "moment_on_the_guest_μB": 0.38, "highest_filled_orbital": {"eV": 0.72, "percent_on_the_guest": 29}, "lowest_empty_orbital": {"eV": 1.54, "percent_on_the_guest": 33}}}}, "DD-RSH-CAM": {"moments_and_shares": "Hirshfeld's and Voronoi's, in our DFT code", "nearest_atoms_of_the_replaced_atom_Å": {"As": [2.51], "Sb": [2.65, 2.65, 2.65]}, "by_charge": {"+1": {"nearest_atoms_Å": {"As": [2.44], "Sb": [2.59, 2.61, 2.63]}, "guest_off_its_site_Å": 0.25, "largest_move_of_a_host_atom_Å": 0.21, "the_cell's_moment_μB": 0, "highest_filled_orbital": {"eV": -0.29, "percent_on_the_guest": 10}, "lowest_empty_orbital": {"eV": 0.62, "percent_on_the_guest": 23}}, "0": {"nearest_atoms_Å": {"As": [2.45], "Sb": [2.56, 2.62, 2.63]}, "guest_off_its_site_Å": 0.24, "largest_move_of_a_host_atom_Å": 0.24, "the_cell's_moment_μB": 1, "moment_on_the_guest_μB": 0.32, "highest_filled_orbital": {"eV": -0.01, "percent_on_the_guest": 19}, "lowest_empty_orbital": {"eV": 0.93, "percent_on_the_guest": 27}}, "-1": {"nearest_atoms_Å": {"As": [2.46], "Sb": [2.6, 2.61, 2.62]}, "guest_off_its_site_Å": 0.19, "largest_move_of_a_host_atom_Å": 0.15, "the_cell's_moment_μB": 2, "moment_on_the_guest_μB": 0.68, "highest_filled_orbital": {"eV": 0.28, "percent_on_the_guest": 20}, "lowest_empty_orbital": {"eV": 1.28, "percent_on_the_guest": 30}}, "-2": {"nearest_atoms_Å": {"As": [2.45], "Sb": [2.59, 2.6, 2.61]}, "guest_off_its_site_Å": 0.14, "largest_move_of_a_host_atom_Å": 0.19, "the_cell's_moment_μB": 1, "moment_on_the_guest_μB": 0.38, "highest_filled_orbital": {"eV": 0.65, "percent_on_the_guest": 26}, "lowest_empty_orbital": {"eV": 1.64, "percent_on_the_guest": 32}}}}}, "structure": {"host": {"relaxed_in": "r²SCAN+rVV10", "relaxed_by": "our DFT code", "cell": {"a": 6.035}, "sites": [["Al", "4e", 0.2401, 0.2401, 0.2401], ["Sb", "3c", 0, 0.5, 0.5], ["As", "1a", 0, 0, 0]], "starting_structure": "an ordered model of a disordered alloy, made by putting other elements into a structure from the Materials Project or the Crystallography Open Database and relaxing it with the learned potential PET-OMat"}, "defect_in_r²SCAN+rVV10": {"supercell_vectors_Å": [[-6.035, -6.035, 6.035], [-6.035, 6.035, 6.035], [-6.035, 0.0, -12.07]], "the_16_nearest_atoms_from_the_guest_by_charge_Å": {"+1, not settled": [["As", -1.57, -1.28, -1.32], ["Sb", 1.66, -1.07, 1.67], ["Sb", 1.66, 1.67, -1.11], ["Sb", -1.26, 1.63, 1.61], ["Al", 0.02, -2.68, -2.71], ["Al", -2.91, -2.77, 0.17], ["Al", -2.93, 0.19, -2.79], ["Al", 0.04, -2.61, 3.22], ["Al", 0.02, 3.23, -2.62], ["Al", 3.2, -2.66, 0.08], ["Al", 3.23, 0.15, -2.71], ["Al", -2.79, 3.27, 0.11], ["Al", -2.83, 0.15, 3.25], ["Al", 0.15, 3.27, 3.24], ["Al", 3.26, 3.34, 0.19], ["Al", 3.29, 0.23, 3.34]], "0": [["As", -1.52, -1.19, -1.5], ["Sb", 1.67, -1.03, 1.68], ["Sb", 1.62, 1.63, -1.29], ["Sb", -1.31, 1.63, 1.62], ["Al", 0.02, -2.65, -2.84], ["Al", -2.86, -2.64, 0.05], ["Al", 0.03, -2.58, 3.17], ["Al", 3.16, -2.59, 0.05], ["Al", -2.94, 0.23, -2.92], ["Al", 0.04, 3.26, -2.75], ["Al", -2.78, 3.26, 0.06], ["Al", 3.24, 0.2, -2.84], ["Al", -2.89, 0.22, 3.23], ["Al", 3.18, 3.3, 0.09], ["Al", 0.08, 3.3, 3.19], ["Al", 3.29, 0.26, 3.31]], "-1, not settled": [["As", -1.46, -1.36, -1.42], ["Sb", 1.63, -1.19, 1.66], ["Sb", 1.61, 1.67, -1.23], ["Sb", -1.25, 1.66, 1.62], ["Al", 0.04, -2.76, -2.8], ["Al", -2.84, -2.77, 0.08], ["Al", -2.85, 0.12, -2.82], ["Al", 3.18, -2.7, 0.11], ["Al", 0.08, -2.7, 3.2], ["Al", 3.2, 0.17, -2.75], ["Al", -2.79, 0.18, 3.2], ["Al", 0.1, 3.25, -2.74], ["Al", -2.77, 3.25, 0.13], ["Al", 3.24, 0.14, 3.27], ["Al", 3.22, 3.29, 0.09], ["Al", 0.08, 3.28, 3.23]]}}}, "notes": {"on all the methods": ["Charges from +3 to −3 were calculated, in a supercell of 48 atoms whose images lie 10.5 Å apart. There, at one mean-value k-point, away from Γ, VASP relaxed 54 defect structures with PBEsol, and then, with r²SCAN+rVV10, the best at each charge that the defect held. A relaxation stops, often at its first step in the second functional, once it is predicted to gain under 4 meV more in the first or 8 meV in the second (16 after its first step), and that gain is counted. One that runs out of steps may have up to 50 meV left. The size correction (after Kumagai and Oba) uses a static permittivity of 11.3. Of the structures in PBEsol, 24 began from random distortions, at charges of +2, +1, 0, −1, −2 and −3. Where PBEsol left other forms near the best there, the lowest few were relaxed in r²SCAN+rVV10 too. That stage found no clearly lower state that is counted.", "Only the nearest neighbours are listed, so longer bonds may be left out.", "Every value leaves out spin–orbit coupling, which in r²SCAN+rVV10 narrows the host's gap by 0.18 eV (16%). It is strong in the 5d shell of Pt, so any level or spin that involves that shell is less sure.", "The host was relaxed with its symmetry kept. On a coarser k-mesh that both codes took, VASP's gap with the supercell's PAW files differs from our DFT code's in HSE06 by +0.018 eV (+1.3%), and in DD-RSH-CAM by +0.088 eV (+6.0%). The conduction-band bottom is set by our DFT code's gap, so depths below it from VASP's cells would change by as much against VASP's own.", "DD-RSH-CAM's share of exact exchange comes from the electronic permittivity in r²SCAN, and wasn't made self-consistent. Fitted to the screening in the random-phase approximation on r²SCAN's bands, its inverse range is 1.16 Å⁻¹.", "The search can still miss a lower structure. In 91 settled defects of a random sample, twelve further random starting structures at each charge that they held lowered the least energy at some Fermi level by over 0.1 eV in 11, in r²SCAN's first supercell. The median of those falls was 0.4 eV (17% of the gap), and the largest 1.9 eV. Counting unstable charges too, 27 of 424 states fell by over 0.1 eV. This record's values include no such further random structures.", "To scale any error here, 0.1 eV is 7% of this crystal's gap in HSE06. The tests and other runs of ours that the methods' notes cite mostly used earlier builds of the programs."], "on r²SCAN+rVV10": ["Aligned by the mean electrostatic potential, HSE06's valence-band top lies 0.26 eV below r²SCAN+rVV10's, and its conduction-band bottom 0.04 eV above r²SCAN+rVV10's, whose gap is 1.13 eV with the supercell's settings. Unless it is said below, a deep level stays put while those edges move, so its depth changes by that edge's shift.", "With r²SCAN+rVV10, VASP also relaxed the states that are stable or nearly so in a larger supercell, of 96 atoms whose images lie 14.8 Å apart, and corrected them likewise. That changed their energies by −0.35 eV at +1, −0.14 eV at 0, −0.11 eV at −1 and −0.03 eV at −2. In that cell they and the perfect crystal were last relaxed with four k-points in place of one, which by itself changed their energies by up to 0.09 eV. The results include those changes, while the structures and the relaxation that follows a capture are the first cell's. Any other charge takes the change of the nearest one that was repeated. Counting from the valence-band top, the first cell alone gave (+1/0) at 0.26 eV; (0/−1) at 0.79 eV; (−1/−2) at 1.42 eV. A still larger cell might move (+1/0) and the formation energy by up to as much again, either way.", "At a charge of +1, it has 1 As at 2.42 Å and 3 Sb at 2.59 to 2.62 Å, where Al had 1 As at 2.51 Å and 3 Sb at 2.65 Å, and lies 0.3 Å off the site. At a charge of 0, with one unpaired electron and 48% of the atoms' spin on one Pt, it has 1 As at 2.44 Å and 3 Sb at 2.58 to 2.65 Å, where Al had 1 As at 2.51 Å and 3 Sb at 2.65 Å. At a charge of −1, with two unpaired electrons and 51% of the atoms' spin on one Pt, it has 1 As at 2.45 Å and 3 Sb at 2.63 Å, where Al had 1 As at 2.51 Å and 3 Sb at 2.65 Å.", "These energies put the crystal 26 meV per atom above its competing phases of other formulas, which is within the functional's error, so it is taken as level with them, which narrows the chemical potentials' range or fixes them.", "At a charge of −1 the defect can capture a hole from the valence-band top, which frees 0.83 eV. The atoms then move, by 3.7 amu^½ Å in mass-weighted distance, and give 0.12 eV to phonons, so the emission peaks at 0.70 eV. Of that relaxation, 0.02 eV is the correction for the cell's size, mostly for the ions' polarisation beyond it. The motion and its forces are only those within the cell. By the forces that set off that motion, the phonons' mean energy is 24 meV, and so the Huang–Rhys factor is 5.1. That makes the band 0.13 eV wide at half its height in the cold, and 0.19 eV at 300 K. The two states' parabolas cross 1.00 eV up, which is the classical barrier to capture without light. Any error in HSE06's gap passes into these energies. Stiff modes rule the phonons' mean energy, so the Huang–Rhys factor is a lower bound. This isn't the light of a transition within Pt's own d or f shells, which wasn't calculated. In our tests of an earlier version of this method in GaN, emission peaks were 0.15 to 0.9 eV too low, or 4 to 26% of its gap.", "Where Pt has a partly filled d or f shell, its levels are less sure, since r²SCAN misplaces such a shell. The spin isn't settled, since in the first supercell, with two unpaired electrons the charge of +1 lies only about 0.12 eV higher than with none; and with no unpaired electrons the charge of −1 lies only about 0.07 eV higher than with two.", "With the Fermi level at the valence-band top, the formation energy is 3.86 eV at a charge of +3. By these runs that charge is never stable, and in a larger cell the defect may not keep it.", "At a charge of +2, where it isn't stable, the last carriers may be the band's own, which only so small a cell holds near the defect.", "The chemical potentials rest on energies at 0 K in r²SCAN+rVV10, by our DFT code, of the elements, the host and any competing phases, each relaxed within its symmetry and searched for lower magnetic states in small cells. Those phases were picked from lists of known and predicted crystals by earlier calculations and learned potentials' estimates, so one may have been missed. Unmeasured cells that seem to be only the host with a little of the guest weren't counted."], "on HSE06": ["Our DFT code then relaxed the perfect cell and ten of the defect's structures in HSE06, on the same lattice but without dispersion forces. The perfect cell's atoms moved by up to 0.01 Å, which gained 0.00 eV, and the defect's structures were given the same moves beforehand. The valence-band top and the gap of 1.42 eV are HSE06's by our DFT code for the crystal's own cell, whose atoms were relaxed likewise, but on a k-mesh and with its symmetry kept. That hardly changed the gap.", "At each structure's end our DFT code searched for a lower electronic state, with the net spin free. The atoms were held in that search, so it can miss a state that is lower only once they have moved. For the states that count it found none more than 0.03 eV lower.", "With r²SCAN+rVV10, VASP also relaxed the states that are stable or nearly so in a larger supercell, of 96 atoms whose images lie 14.8 Å apart, and corrected them likewise. That changed their energies by −0.35 eV at +1, −0.14 eV at 0, −0.11 eV at −1 and −0.03 eV at −2. In that cell they and the perfect crystal were last relaxed with four k-points in place of one, which by itself changed their energies by up to 0.09 eV. HSE06 wasn't run in that cell, and its energies at those charges are given the same changes. A still larger cell might move a level by up to as much again, either way. Any other charge takes the change of the nearest one that was repeated.", "As the Fermi level rises through the gap, the defect's charge goes from +1 to 0, then −1, then −2. (+1/0) lies 0.35 eV above the valence-band top and 1.07 eV below the conduction-band bottom. (0/−1) lies 0.74 eV above the valence-band top and 0.69 eV below the conduction-band bottom. (−1/−2) lies 1.40 eV above the valence-band top and 0.02 eV below the conduction-band bottom.", "Counting from the valence-band top, the study from r²SCAN+rVV10's energies, in the same gap, has (+1/0) at 0.46 eV; (0/−1) at 0.83 eV.", "At a charge of +1, it has 1 As at 2.44 Å and 3 Sb at 2.60 to 2.64 Å, where Al had 1 As at 2.52 Å and 3 Sb at 2.65 Å, and lies 0.3 Å off the site. At a charge of 0, with one unpaired electron and 63% of the atoms' spin on one Pt and two Sb, it has 1 As at 2.45 Å and 3 Sb at 2.58 to 2.64 Å, where Al had 1 As at 2.52 Å and 3 Sb at 2.65 Å. At a charge of −1, with two unpaired electrons and 34% of the atoms' spin on one Pt, it has 1 As at 2.46 Å and 3 Sb at 2.62 Å, where Al had 1 As at 2.52 Å and 3 Sb at 2.65 Å. At a charge of −2, with one unpaired electron and 55% of the atoms' spin on one Pt and one Sb, it has 1 As at 2.45 Å and 3 Sb at 2.61 Å, where Al had 1 As at 2.52 Å and 3 Sb at 2.65 Å.", "The defect's own relaxation in HSE06 gained 0.01 eV at +3, 0.01 eV at +2, 0.01 eV at +1, 0.00 eV at 0, 0.00 eV at −1, 0.00 eV at −2 and 0.00 eV at −3.", "At a charge of −1 the defect can capture a hole from the valence-band top, which frees 0.74 eV. The atoms then move, by 3.7 amu^½ Å in mass-weighted distance, and give 0.15 eV to phonons, so the emission peaks at 0.59 eV. Of that relaxation, 0.02 eV is the correction for the cell's size, mostly for the ions' polarisation beyond it. The motion and its forces are only those within the cell. By the forces that set off that motion, the phonons' mean energy is 24 meV, and so the Huang–Rhys factor is 6.2. That makes the band 0.14 eV wide at half its height in the cold, and 0.21 eV at 300 K. The two states' parabolas cross 0.59 eV up, which is the classical barrier to capture without light. Any error in HSE06's gap passes into these energies. Stiff modes rule the phonons' mean energy, so the Huang–Rhys factor is a lower bound. This isn't the light of a transition within Pt's own d or f shells, which wasn't calculated. This hybrid's light, as it's calculated here, wasn't checked against measurement.", "Where Pt has a partly filled d or f shell, its levels are less sure, since its starting structures and spins come from semilocal functionals, and a hybrid too can misplace such a shell. That near the conduction-band bottom, and at so high a charge, (−1/−2) may not lie in the gap at all, given the error of the correction for the cell's size."], "on DD-RSH-CAM": ["Our DFT code then relaxed the perfect cell and ten of the defect's structures in DD-RSH-CAM, on the same lattice but without dispersion forces. The perfect cell's atoms hardly moved. The valence-band top and the gap of 1.47 eV are DD-RSH-CAM's by our DFT code for the crystal's own cell, whose atoms were relaxed likewise, but on a k-mesh and with its symmetry kept. That hardly changed the gap. DD-RSH-CAM's share of exact exchange falls from 100% at short range to 10% at long range, which is the inverse of the crystal's electronic permittivity, and is half way between at 0.4 Å.", "At each structure's end our DFT code searched for a lower electronic state, with the net spin free. The atoms were held in that search, so it can miss a state that is lower only once they have moved. For the states that count it found none more than 0.03 eV lower.", "With r²SCAN+rVV10, VASP also relaxed the states that are stable or nearly so in a larger supercell, of 96 atoms whose images lie 14.8 Å apart, and corrected them likewise. That changed their energies by −0.35 eV at +1, −0.14 eV at 0, −0.11 eV at −1 and −0.03 eV at −2. In that cell they and the perfect crystal were last relaxed with four k-points in place of one, which by itself changed their energies by up to 0.09 eV. DD-RSH-CAM wasn't run in that cell, and its energies at those charges are given the same changes. A still larger cell might move a level by up to as much again, either way. Any other charge takes the change of the nearest one that was repeated.", "As the Fermi level rises through the gap, the defect's charge goes from +1 to 0, then −1, then −2. (+1/0) lies 0.38 eV above the valence-band top and 1.09 eV below the conduction-band bottom. (0/−1) lies 0.76 eV above the valence-band top and 0.72 eV below the conduction-band bottom. (−1/−2) lies 1.42 eV above the valence-band top and 0.05 eV below the conduction-band bottom.", "Counting from the valence-band top, the study from r²SCAN+rVV10's energies, in HSE06's gap of 1.4 eV, has (+1/0) at 0.46 eV; (0/−1) at 0.83 eV. That puts (+1/0) 0.96 eV and (0/−1) 0.60 eV below HSE06's conduction-band bottom.", "At a charge of +1, it has 1 As at 2.44 Å and 3 Sb at 2.59 to 2.63 Å, where Al had 1 As at 2.51 Å and 3 Sb at 2.65 Å, and lies 0.3 Å off the site. At a charge of 0, with one unpaired electron and 63% of the atoms' spin on one Pt and two Sb, it has 1 As at 2.45 Å and 3 Sb at 2.56 to 2.63 Å, where Al had 1 As at 2.51 Å and 3 Sb at 2.65 Å. At a charge of −1, with two unpaired electrons and 34% of the atoms' spin on one Pt, it has 1 As at 2.46 Å and 3 Sb at 2.61 Å, where Al had 1 As at 2.51 Å and 3 Sb at 2.65 Å. At a charge of −2, with one unpaired electron and 55% of the atoms' spin on one Pt and one Sb, it has 1 As at 2.45 Å and 3 Sb at 2.60 Å, where Al had 1 As at 2.51 Å and 3 Sb at 2.65 Å.", "The defect's own relaxation in DD-RSH-CAM gained 0.01 eV at +3, 0.01 eV at +2, 0.01 eV at +1, 0.01 eV at 0, 0.00 eV at −1, 0.00 eV at −2 and 0.00 eV at −3.", "At a charge of −1 the defect can capture a hole from the valence-band top, which frees 0.76 eV. The atoms then move, by 3.9 amu^½ Å in mass-weighted distance, and give 0.15 eV to phonons, so the emission peaks at 0.60 eV. Of that relaxation, 0.02 eV is the correction for the cell's size, mostly for the ions' polarisation beyond it. The motion and its forces are only those within the cell. By the forces that set off that motion, the phonons' mean energy is 24 meV, and so the Huang–Rhys factor is 6.3. That makes the band 0.14 eV wide at half its height in the cold, and 0.22 eV at 300 K. The two states' parabolas cross 0.60 eV up, which is the classical barrier to capture without light. Any error in DD-RSH-CAM's gap passes into these energies. Stiff modes rule the phonons' mean energy, so the Huang–Rhys factor is a lower bound. This isn't the light of a transition within Pt's own d or f shells, which wasn't calculated. This hybrid's light, as it's calculated here, wasn't checked against measurement.", "Where Pt has a partly filled d or f shell, its levels are less sure, since its starting structures and spins come from semilocal functionals, and a hybrid too can misplace such a shell. That near the conduction-band bottom, and at so high a charge, (−1/−2) may not lie in the gap at all, given the error of the correction for the cell's size."]}, "run_times": ["HSE06 single point, with a search for lower states, in our DFT code, 2 runs (48 atoms): 194 to 719 s each on 8 vCPUs (Intel Xeon).", "HSE06 relaxation, with a search for lower states, in our DFT code, 11 runs (48 atoms): 167 to 721 s each on 8 vCPUs (AMD EPYC, Intel Xeon).", "HSE06 band edges of the host in our DFT code, 2 runs (8 atoms): 10 to 18 s each on 16 vCPUs (Intel Xeon).", "HSE06 relaxation of the host's own cell in our DFT code (8 atoms): 12 s on 8 vCPUs (Intel Xeon).", "DD-RSH-CAM single point, with a search for lower states, in our DFT code, 2 runs (48 atoms): 481 to 905 s each on 8 vCPUs (Intel Xeon).", "DD-RSH-CAM relaxation, with a search for lower states, in our DFT code, 11 runs (48 atoms): 150 to 1,573 s each on 8 vCPUs (AMD EPYC, Intel Xeon).", "DD-RSH-CAM band edges of the host in our DFT code, 2 runs (8 atoms): 21 to 41 s each on 16 vCPUs (Intel Xeon).", "DD-RSH-CAM relaxation of the host's own cell in our DFT code (8 atoms): 22 s on 8 vCPUs (Intel Xeon).", "HSE06 single point of a reference in our DFT code, 2 runs (1 atoms): 9 s each on 8 vCPUs (AMD EPYC).", "r²SCAN+rVV10 single point, with a search for lower states, in our DFT code, 4 runs (48 atoms): 75 to 295 s each on 8 vCPUs (Intel Xeon).", "r²SCAN+rVV10 single point of a reference in our DFT code, 2 runs (1 atoms): 4 to 13 s each on 8 vCPUs (AMD EPYC, Intel Xeon).", "G₀W₀ of the host in our DFT code (8 atoms): 23 s on 16 vCPUs (AMD EPYC).", "G₀W₀ of a doped supercell in our DFT code (48 atoms): 104 s on 16 vCPUs (AMD EPYC)."]}